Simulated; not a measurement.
{"formula": "AgPdZr2F11", "space_group": "C2/m", "property": "magnetic ordering temperature, exchange couplings and magnons", "method": {"name": "r²SCAN fit to collinear orders' energies, with a classical Monte Carlo", "program": "The DFT code and UppASD 6.0.2", "known_error": "On insulators in our tests, it came within a quarter of the measured ordering temperature for 8 of 17, and was mostly too high."}, "notes": ["These values belong to the calculated collinear order, which may well not be the real one, and another order would have others.", "The couplings are from the energies of collinear orders, with the relaxed crystal held. 10 runs were made, in cells of up to 30 atoms. The k-meshes have 24 to 30 points.", "They are fitted to E = −Σ J e·e over pairs of unit vectors, so a positive J favours parallel spins. There are 5 couplings, out to 9.2 Å, which take in those of longer bonds. They have as many terms as there are energies, so nothing tests the fit.", "The model leaves out anisotropy, which can hold a collinear order against a small gain.", "The Curie–Weiss temperature is much rougher than an ordering temperature, and can have the wrong sign where couplings compete.", "A coupling's neighbours are the number of such pairs that an atom of its first site has, on average.", "With the same couplings, quantum spins S would have mean-field and Curie–Weiss temperatures (S + 1)/S times as large as these classical ones.", "The remaining notes are on the crystal's structure and ground state.", "r²SCAN can choose the wrong magnetic order, or give one to a crystal that really has none."], "caution": "Some of these results are doubtful; see the notes after them.", "values": {"neel_temperature_K": null, "mean_field_temperature_K": null, "curie_weiss_temperature_K": -15, "model_keeps_the_order": false, "magnon_bandwidth_meV": null, "mean_spins_with_what_they_induce_μB": {"Pd": 2.0}, "chief_couplings": [{"pair": "Pd–Pd", "distance_Å": 5.89, "neighbours": 4, "spins": "half opposed", "J_meV": -0.01}, {"pair": "Pd–Pd", "distance_Å": 6.99, "neighbours": 2, "spins": "opposed", "J_meV": -1.86}, {"pair": "Pd–Pd", "distance_Å": 7.84, "neighbours": 2, "spins": "parallel", "J_meV": -0.01}, {"pair": "Pd–Pd", "distance_Å": 7.95, "neighbours": 4, "spins": "half opposed", "J_meV": 0.0}, {"pair": "Pd–Pd", "distance_Å": 9.23, "neighbours": 2, "spins": "opposed", "J_meV": 0.0}]}, "structure": {"cell": {"a": 9.469, "b": 6.992, "c": 7.842, "beta": 116.38}, "sites": [["Ag", "2a", 0, 0, 0], ["Pd", "2c", 0, 0, 0.5], ["Zr", "4i", 0.4933, 0, 0.7638], ["F", "2d", 0, 0.5, 0.5], ["F", "4g", 0, 0.3362, 0], ["F", "4i", 0.2556, 0, 0.6534], ["F", "4i", 0.2764, 0, 0.1071], ["F", "8j", 0.0168, 0.2151, 0.3079]], "relaxed_in": "r²SCAN", "starting_structure": "a measured one from the Crystallography Open Database"}, "ground_state": {"method": "r²SCAN", "program": "dft", "energy_above_hull_meV_per_atom": 21, "magnetic_order": "antiferromagnetic"}, "notes_on_the_results": {"notes": ["All of one atom's couplings add up to: Pd +3.69 meV. In such a sum each counts as positive where it favours this order. In the model, parallel spins lie 3.7 meV per spin above this order, with the structure held.", "Cooled in UppASD, the model ends in a spiral or canted state, 0.02 meV per spin below this order. That gain is 1.0% of the cooled state's energy. In that state the Pd–Pd pairs at 5.89 Å that are opposed in this order have a mean cosine of −0.91, and the Pd–Pd pairs at 7.84 Å that are parallel in this order have a mean cosine of −1.00.", "In a classical Monte Carlo (UppASD) the cooled state orders at 1.2 K, against 14 K in mean field. Since that state isn't the collinear order that was calculated, neither of its temperatures is given as a value. Its couplings of over a twentieth of the strongest join the spins only into chains. The Monte Carlo's figure then rests on what little holds the order together, and on the shape of the sample that was simulated, so it isn't given as a value. Whether and where the real crystal orders would also depend on quantum fluctuations and on the anisotropy, which is left out.", "The remaining notes are on the crystal's structure and ground state.", "Without a U, the gap in r²SCAN of a compound with moments on an open d shell can be several times too narrow."]}, "run_times": {"this_property": ["r²SCAN single point, 10 runs (30 atoms, spin-polarised): from 12 s to 41 s (both of those: 24 k-points) on 16 vCPUs, summing to 4.6 min.", "UppASD, classical Heisenberg Monte Carlo temperature scan with the model's ground state (2 spins and 14 couplings per cell, supercells of some thousands of spins): 29 s on 16 vCPUs (Intel Xeon).", "Together these used 81 vCPU-minutes."]}}